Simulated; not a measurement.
{"formula": "CoNb2S6", "space_group": "P-1", "property": "magnetic moments under pressure", "method": {"name": "r²SCAN+rVV10, from cells of slightly less and more volume with the shape and atoms relaxed, at 0 K", "program": "dft", "known_error": "In our tests of r²SCAN on three strongly magnetic metals, the net moment's fall with pressure was within 12% of the measured one in two of them, but three times too small in YFe₂, and in 29 crystals whose d ln m/d ln V was 1 or more, another meta-GGA found no magnetic order in half, and typically differed by a factor of two in the rest."}, "notes": ["Its molecules, chains or layers are only weakly bound to one another, so the modulus, and any slope per GPa, is rough.", "The remaining notes are on the crystal's structure and ground state.", "r²SCAN+rVV10 can give a metal moments that are too large, or that the real one lacks, and can choose the wrong order."], "caution": "Some of these results are doubtful; see the notes after them.", "structure": {"cell": {"a": 6.145, "b": 6.546, "c": 9.079, "alpha": 101.74, "beta": 95.41, "gamma": 104.41}, "sites": [["Co", "2i", 0.0012, 0.2681, 0.4995], ["Nb", "2i", 0.0802, 0.4533, 0.2092], ["Nb", "2i", 0.0807, 0.9541, 0.2096], ["S", "2i", 0.2103, 0.3484, 0.7247], ["S", "2i", 0.21, 0.8474, 0.7279], ["S", "2i", 0.2218, 0.6878, 0.037], ["S", "2i", 0.2242, 0.1876, 0.0363], ["S", "2i", 0.2967, 0.8013, 0.3854], ["S", "2i", 0.3008, 0.3029, 0.382]], "relaxed_in": "r²SCAN+rVV10", "starting_structure": "a calculated one from the Open Quantum Materials Database"}, "values": {"log_moment_slope_with_log_volume": -0.15, "hydrostatic_bulk_modulus_GPa": 32.2}, "ground_state": {"method": "r²SCAN+rVV10", "program": "dft", "energy_above_hull_meV_per_atom": 76, "magnetic_order": "antiferromagnetic", "kind_of_order_is_decided_in_this_method": false}, "notes_on_the_results": {"notes": ["With 2% less and more volume (steps of 0.02 in ln V), and the shape and atoms relaxed, in the same magnetic order, the pressure changes by +0.71 and −0.58 GPa, which is a bulk modulus of 32.2 GPa. Each 1% of volume changes a by 0.70%, b by 0.12% and c by 0.11%, and the angles too.", "The integral of the spin density's size, which is 0.16 μB per atom, changes by +0.45% when squeezed and by −0.16% when stretched, so d ln m/d ln V is −0.15.", "Its elastic constants didn't settle whether the structure is mechanically stable, and these results are for it with its symmetry kept.", "The remaining notes are on the crystal's structure and ground state.", "The crystal's relaxation began in space group C2/m with 9 atoms in the primitive cell, and didn't keep that symmetry.", "The magnetic order is undecided, since the lowest states are too close to rank with confidence.", "Against the structure on which the magnetic orders were first compared, the lowest one's relaxation strains the crystal by up to 1.5% and shifts atoms by up to 0.12 Å.", "The ground state's bands, in r²SCAN+rVV10, touch or overlap only slightly, and that functional can close a real gap."]}, "run_times": {"this_property": ["r²SCAN+rVV10 relaxation in a fixed cell, 11 runs (36 atoms, 160 k-points, spin-polarised): from 4.2 min (4 steps) to 8.3 min (6 steps) on 16 vCPUs, summing to 65 min."]}}